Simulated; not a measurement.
{"formula": "Nb2Mn3Pt", "space_group": "P6_3/mmc", "property": "relaxed structure and formation energy", "method": {"name": "r²SCAN", "program": "dft", "known_error": "On magnetic metals in our tests, it missed measured formation enthalpies by 0.08 eV per atom and volumes by 2% on average. Its competing phases and elements may have used any of our builds. Put on one zero, their energies agreed within 0.13 meV per atom in nine of ten, but about one magnetic run in fifty ended in another state."}, "notes": ["A learned potential took the relaxation's first steps, and DFT finished it. No distortion of lower symmetry was looked for, except any that an order of spins or orbitals brings, so the crystal may be unstable against one.", "The values with spin–orbit coupling rest on a further run, with no atom moved and the spins started along c. All the others leave it out.", "The hull is built from a list of measured and predicted phases of these elements, in the same method. Most of those were relaxed by a learned potential and then loosely by DFT, which in a few left the potential's cell as it was.", "In our tests the cohesive energies of 22 transition metals missed by 0.4 eV per atom on average, and a compound carries its elements' errors in proportion.", "The states at the Fermi level are averaged over about 0.1 eV.", "The formation energy is relative to bcc Nb, antiferromagnetic δ-Mn (lower in r²SCAN than its usual form) and fcc Pt.", "Our list of phases has no other structure of this formula, so none was compared.", "A non-collinear magnetic order, of which none was calculated, may be lower.", "r²SCAN can give a metal moments that are too large, or that the real one lacks, and can choose the wrong order.", "r²SCAN's large moments on Mn made several metals' volumes over 5% too large in our tests."], "caution": "Some of these results are doubtful; see the notes after them.", "structure": {"cell": {"a": 5.049, "c": 8.276}, "sites": [["Nb", "4f", "1/3", "2/3", 0.0637], ["Mn", "6h", 0.8274, 0.6548, 0.25], ["Pt", "2a", 0, 0, 0]], "relaxed_in": "r²SCAN", "before_relaxation": {"source": "a calculated one from the Alexandria database", "space_group": "P6_3/mmc", "cell": {"a": 4.835, "c": 8.312}, "sites": [["Nb", "4f", "1/3", "2/3", 0.0723], ["Mn", "6h", 0.8216, 0.6432, 0.25], ["Pt", "2a", 0, 0, 0]]}}, "values": {"formation_energy_eV_per_atom": -0.295, "energy_above_hull_meV_per_atom": 37, "cohesive_energy_eV_per_atom": 5.0, "band_gap_eV": 0.0, "states_at_fermi_level_per_eV_per_atom": 0.69, "unenhanced_sommerfeld_coefficient_mJ_per_K2_per_mol_of_atoms": 1.63, "density_g_per_cm3": 9.92, "volume_Å3_per_atom": 15.23, "magnetic_order": "antiferromagnetic", "kind_of_order_is_decided_in_this_method": true, "net_moment_μB_per_formula_unit": 0.0, "formation_energy_with_spin_orbit_eV_per_atom": -0.3, "band_gap_with_spin_orbit_eV": 0.0, "states_at_fermi_level_with_spin_orbit_per_eV_per_atom": 0.69, "dimensions_of_bonding": 3, "is_polar": false, "nearest_neighbours_Å": {"Mn–Mn": 2.43, "Mn–Pt": 2.56, "Nb–Mn": 2.95}, "neighbours": {"Nb": "9 Mn (3 at 2.95 and 6 at 2.96 Å), 3 Pt at 2.96 Å and 4 Nb (1 at 3.08 and 3 at 3.10 Å)", "Mn": "4 Mn (2 at 2.43 and 2 at 2.61 Å), 2 Pt at 2.56 Å and 6 Nb (2 at 2.95 and 4 at 2.96 Å) [icosahedron]", "Pt": "6 Mn at 2.56 Å and 6 Nb at 2.96 Å [icosahedron]"}, "lowest_mixture_of_other_formulas": [{"formula": "Mn3Pt", "space_group": "I4/mmm", "share_of_atoms": 0.438, "formation_energy_eV_per_atom": -0.479, "structure_is_by_analogy": true}, {"formula": "Nb13Pt3", "space_group": "Fm-3", "share_of_atoms": 0.305, "formation_energy_eV_per_atom": -0.37, "structure_is_from": "our own calculations"}, {"formula": "NbMn2", "space_group": "Ama2", "share_of_atoms": 0.257, "formation_energy_eV_per_atom": -0.037}], "energy_above_that_mixture_meV_per_atom": 37}, "notes_on_the_results": {"notes": ["In its magnetic order, a distortion strains the crystal by up to 1.2% and shifts atoms by up to 0.09 Å, which is averaged out in the structure that is given."]}, "run_times": {"relaxation_and_ground_state": ["The learned potential PET-OMat, first guess at the structure, which DFT may not use (12 atoms): 9 s on 4 vCPUs (AMD EPYC).", "r²SCAN single point, 10 runs (12 atoms): from 10 s (320 k-points, light settings) to 38 s (196 k-points, spin-polarised, light settings) on 4 vCPUs (AMD EPYC), summing to 3.8 min.", "r²SCAN single point, 24 runs: from 9 s (12 atoms, 245 k-points, spin-polarised, light settings) to 60 s (24 atoms, 224 k-points, spin-polarised) on 16 vCPUs, summing to 11 min.", "r²SCAN relaxation, 14 runs: from 11 s (12 atoms, 320 k-points, 7 steps) to 95 s (24 atoms, 128 k-points, spin-polarised, 10 steps) on 16 vCPUs, summing to 11 min.", "r²SCAN single point, 4 runs (12 atoms, spin-polarised, light settings): from 29 s (245 k-points) to 43 s (192 k-points) on 4 vCPUs (AMD EPYC), summing to 2.4 min.", "r²SCAN single point with band energies (24 atoms, 224 k-points, bands at 198 k-points, spin-polarised): 1.9 min on 16 vCPUs (AMD EPYC).", "r²SCAN single point with density of states (24 atoms, 54 k-points, 432-point k-mesh for the density of states, spin-polarised): 46 s on 16 vCPUs (AMD EPYC).", "r²SCAN+SOC single point with density of states (24 atoms, 54 k-points, 432-point k-mesh for the density of states): 3.0 min on 16 vCPUs (AMD EPYC).", "Together these used 7.6 vCPU-hours."]}}